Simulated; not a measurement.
{"formula": "ZrFe4B", "space_group": "P6/mmm", "property": "plasma frequency and Fermi velocity", "method": {"name": "r²SCAN", "program": "The DFT code and BoltzTraP2 26.3.1", "known_error": "In our tests on 28 metals, its plasma frequencies missed the measured ones by 13% in the median and were mostly too high, most of all in the magnets Fe and FeSn, at 1.7 and 2.6 times the measured."}, "notes": ["BoltzTraP2 interpolated the bands from 280 irreducible k-points. The sums over the Fermi surface are at 300 K, without spin–orbit coupling. The plasma frequency is Drude's, unscreened. All electrons are taken to have one mean free path λ, which isn't calculated. Correlations that make electrons heavier are left out.", "These are the figures of the magnetic order that is given, and can change much with that order.", "The remaining notes are on the crystal's structure and ground state.", "r²SCAN puts the magnetic metals Cr, Fe and Co too low in energy beside many of their compounds, so one that has been made can seem unstable, most of all where that element is among its competing phases.", "r²SCAN can give a metal moments that are too large, or that the real one lacks, and can choose the wrong order."], "caution": "The crystal's structure or ground state is in some doubt; see the notes after the results.", "values": {"plasma_frequency_eV": 3.68, "rms_fermi_velocity_1e5_m_per_s": 3.52, "resistivity_times_mean_free_path_1e-16_ohm_m2": 14.1, "lowest_plasma_frequency_eV": 3.37, "highest_plasma_frequency_eV": 4.21, "resistivity_times_mean_free_path_along_best_axis_1e-16_ohm_m2": 13.9, "resistivity_times_mean_free_path_along_worst_axis_1e-16_ohm_m2": 14.5, "spin_polarisation_of_current_percent": 33}, "structure": {"cell": {"a": 4.924, "c": 7.02}, "sites": [["Zr", "1a", 0, 0, 0], ["Zr", "1b", 0, 0, 0.5], ["Fe", "2c", "1/3", "2/3", 0], ["Fe", "6i", 0.5, 0, 0.2843], ["B", "2d", "1/3", "2/3", 0.5]], "relaxed_in": "r²SCAN", "starting_structure": "a calculated one from the Alexandria database"}, "ground_state": {"method": "r²SCAN", "program": "dft", "energy_above_hull_meV_per_atom": 140, "magnetic_order": "ferrimagnetic", "kind_of_order_is_decided_in_this_method": false}, "notes_on_the_results": {"notes": ["The plasma frequency is 3.37 eV in the ab plane and 4.21 along c, with a root mean square of 3.68.", "The resistivity times λ is 13.9 × 10⁻¹⁶ Ω m² in the ab plane and 14.5 along c, with a harmonic mean of 14.1.", "The mean plasma frequency is 3.00 eV for the majority spin and 2.13 eV for the minority spin, which add in squares. In these sums the two spins have 0.22 and 0.29 states per eV and atom, with root-mean-square velocities of 4.41 and 2.69 × 10⁵ m/s. With one relaxation time, the current's spin polarisation is 33%, in favour of the majority spin.", "The remaining notes are on the crystal's structure and ground state.", "The magnetic order is undecided, since the lowest states are too close to rank with confidence."]}, "run_times": {"this_property": ["r²SCAN single point with band energies, 5 runs (12 atoms, 800 k-points, spin-polarised): from 11 s (bands at 126 k-points) to 38 s (bands at 320 k-points) on 16 vCPUs, summing to 2.3 min.", "BoltzTraP2, band interpolation and Boltzmann transport, 3 runs (12 atoms): from 10 s (20 bands, 56 irreducible k-points) to 11 s (20 bands, 280 irreducible k-points) on 4 vCPUs (AMD EPYC), summing to 31 s.", "Together these used 38 vCPU-minutes."]}}